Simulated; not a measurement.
{"formula": "Be2Sn2As3P", "space_group": "C2", "property": "Raman spectrum", "method": {"name": "harmonic modes at Γ, from force constants, Born charges and Raman tensors by perturbation theory in r²SCAN, with Placzek's formula for a powder's areas at 532 nm and 300 K, off resonance", "program": "The DFT code, with our own scripts for the modes, their symmetries and their areas", "known_error": "In our tests on 40 insulators, half of 110 measured Raman lines were met within 1.4%, and nine in ten within 7%; the line of largest area was the one that is measured strongest in 8 of 10 crystals (whose spectra we took from memory), and no efficiency was set against a measured one."}, "notes": ["Strongest means of largest area. Widths aren't calculated, and a narrow line may stand taller.", "Only a few kinds of bond are examined in naming a mode's motion, so it may also stretch others.", "The values leave out spin–orbit coupling."], "caution": "Some of these results are doubtful; see the notes after them.", "values": {"lines_allowed_by_symmetry": 21, "strongest_line_cm-1": 200, "strongest_line_percent_of_area": 33, "strongest_line_efficiency_1e-9_per_cm_per_sr": 12000, "total_efficiency_1e-9_per_cm_per_sr": 37000, "lines": [{"frequency_cm-1": 88, "symmetry": "A", "area_percent_of_strongest": "<1", "kinetic_energy_and_motion": "Sn 61%, As 35%"}, {"frequency_cm-1": 89, "symmetry": "B", "area_percent_of_strongest": "<1", "kinetic_energy_and_motion": "Sn 63%, As 31%"}, {"frequency_cm-1": 119, "symmetry": "A", "area_percent_of_strongest": 3, "kinetic_energy_and_motion": "Sn 69%, As 26%"}, {"frequency_cm-1": 128, "symmetry": "B", "area_percent_of_strongest": 28, "kinetic_energy_and_motion": "As 60%, Sn 31%"}, {"frequency_cm-1": 142, "symmetry": "A", "area_percent_of_strongest": 8, "kinetic_energy_and_motion": "As 80%"}, {"frequency_cm-1": 158, "symmetry": "B", "area_percent_of_strongest": 10, "kinetic_energy_and_motion": "As 66%"}, {"frequency_cm-1": 200, "symmetry": "A", "area_percent_of_strongest": 100, "kinetic_energy_and_motion": "As 83%"}, {"frequency_cm-1": 206, "symmetry": "B", "area_percent_of_strongest": 5, "kinetic_energy_and_motion": "As 83%"}, {"frequency_cm-1": 228, "symmetry": "B", "area_percent_of_strongest": 5, "kinetic_energy_and_motion": "As 53%, Sn 45%"}, {"frequency_cm-1": 229, "symmetry": "A", "area_percent_of_strongest": 3, "kinetic_energy_and_motion": "As 60%, Sn 39%"}, {"frequency_cm-1": 229, "symmetry": "B", "area_percent_of_strongest": 14, "kinetic_energy_and_motion": "As 63%, Sn 33%"}, {"frequency_cm-1": 233, "symmetry": "A", "area_percent_of_strongest": 7, "kinetic_energy_and_motion": "As 60%, Sn 40%"}, {"frequency_cm-1": 254, "symmetry": "B", "area_percent_of_strongest": 17, "kinetic_energy_and_motion": "P 50%, As 40%"}, {"frequency_cm-1": 304, "symmetry": "A", "area_percent_of_strongest": 14, "kinetic_energy_and_motion": "P 75%, Sn 16%"}, {"frequency_cm-1": 326, "symmetry": "B", "area_percent_of_strongest": 15, "kinetic_energy_and_motion": "P 86%"}, {"frequency_cm-1": 450, "symmetry": "B", "area_percent_of_strongest": 10, "kinetic_energy_and_motion": "Be 96%; stretches Be–As"}, {"frequency_cm-1": 453, "symmetry": "A", "area_percent_of_strongest": 4, "kinetic_energy_and_motion": "Be 94%; stretches Be–As"}, {"frequency_cm-1": 491, "symmetry": "A", "area_percent_of_strongest": 24, "kinetic_energy_and_motion": "Be 91%; stretches Be–As"}, {"frequency_cm-1": 492, "symmetry": "B", "area_percent_of_strongest": 22, "kinetic_energy_and_motion": "Be 89%; stretches Be–As"}, {"frequency_cm-1": 533, "symmetry": "A", "area_percent_of_strongest": 9, "kinetic_energy_and_motion": "Be 94%; stretches Be–As and Be–P"}, {"frequency_cm-1": 542, "symmetry": "B", "area_percent_of_strongest": 5, "kinetic_energy_and_motion": "Be 81%, P 16%; stretches Be–P and Be–As"}], "optical_modes_by_where_symmetry_allows_them": {"Raman and infrared": "10A + 11B"}, "mean_electronic_permittivity": 11.05}, "structure": {"cell": {"a": 12.473, "b": 5.562, "c": 5.561, "beta": 116.28}, "sites": [["Be", "4c", 0.1214, 0, 0.3804], ["Sn", "4c", 0.1241, 0.4876, 0.87], ["As", "2a", 0, 0.7955, 0], ["As", "4c", 0.2499, 0.7439, 0.6952], ["P", "2b", 0, 0.1954, 0.5]], "relaxed_in": "r²SCAN", "starting_structure": "a calculated one from the Open Quantum Materials Database"}, "ground_state": {"method": "r²SCAN", "program": "dft", "energy_above_hull_meV_per_atom": 3, "magnetic_order": "none"}, "notes_on_the_results": {"notes": ["In the vibration at 200 cm⁻¹, with the largest move of an atom taken as 0.1 Å, the first-order changes of length include +0.03 Å for Be–P (2.19 Å long), +0.04 to +0.05 Å for Be–As (2.28 to 2.29 Å long) and −0.08 to −0.07 Å for Sn–As (2.61 to 2.62 Å long).", "For the three strongest lines, the sites with at least 15% of the kinetic energy are: As2 (54%) and As1 (29%) in the A line at 200 cm⁻¹; As2 (36%), Sn (31%) and As1 (24%) in the B line at 128 cm⁻¹; Be (91%) in the A line at 491 cm⁻¹. An element's sites are numbered in the structure's order.", "With a least direct gap of only 1.20 eV in r²SCAN, the Raman strengths are rough, and in our test a gap of 1.2 eV gave ZnO the wrong strongest line. They grow fast as a gap narrows, so any error in the gap shows in them, and a laser of 2.33 eV that is near the real gap, or above it, gives other strengths, by resonance.", "Polar modes are given at their transverse frequencies, with only the Raman area that is scattered within about 15 cm⁻¹ of those. Their longitudinal and oblique waves scatter at other frequencies, up to 556 cm⁻¹, and are left out of the lines, the total and the shares.", "A separate calculation of its harmonic spectrum, by frozen waves, found no imaginary mode at its own wavevectors.", "The remaining notes are on the crystal's structure and ground state.", "At its size, the gap in r²SCAN is typically 20 to 40% too narrow, by our tests, and can be under half the real one."]}, "run_times": {"this_property": ["r²SCAN DFPT Γ-point phonons, permittivity and Born charges with their ground state (8 atoms, 128 k-points, 432-point k-mesh for the density and further k-points of its own for the field's response): 55 s on 16 vCPUs (AMD EPYC).", "r²SCAN DFPT Raman tensors and χ⁽²⁾ with their ground state (8 atoms, 4×4×4 k-mesh, 11×11×11 k-mesh for the density and further k-points of its own for the field's response): 14 min on 16 vCPUs (AMD EPYC).", "Together these used 4.0 vCPU-hours."]}}